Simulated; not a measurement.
{"formula": "Zr6RuAs2", "space_group": "P-62m", "property": "electric field gradients and quadrupole couplings", "method": {"name": "r²SCAN", "program": "dft", "known_error": "In our tests on 74 crystals, 83 quadrupole couplings of various elements lay typically 10% from the measured ones, and within 25% four times in five, though small ones can be far off."}, "notes": ["The gradients are for atoms at rest. Vzz is the tensor's principal value of largest size. A coupling is the size of eQVzz/h, for the isotope's tabulated quadrupole moment Q (Stone, IAEA, INDC(NDS)-0833, 2021). A site's number counts its element's sites in the structure's order."], "caution": "Some of these results are doubtful; see the notes after them.", "values": {"sites": {"Zr1": {"Vzz_1e21_V_per_m2": 4.12, "asymmetry": 0.83, "isotope": "91Zr", "quadrupole_coupling_size_MHz": 17.5, "highest_NQR_line_MHz": 4.76}, "Zr2": {"Vzz_1e21_V_per_m2": -3.2, "asymmetry": 0.02, "isotope": "91Zr", "quadrupole_coupling_size_MHz": 13.6, "highest_NQR_line_MHz": 4.09}, "Ru": {"Vzz_1e21_V_per_m2": 16.0, "asymmetry": 0.0, "isotope": "101Ru", "quadrupole_coupling_size_MHz": 178, "highest_NQR_line_MHz": 53.5}, "As": {"Vzz_1e21_V_per_m2": -1.32, "asymmetry": 0.0, "Vzz_axis": "along c", "isotope": "75As", "quadrupole_coupling_size_MHz": 9.9, "highest_NQR_line_MHz": 4.95}}}, "structure": {"cell": {"a": 7.593, "c": 3.587}, "sites": [["Zr", "3f", 0.4145, 0, 0], ["Zr", "3g", 0.7454, 0, 0.5], ["Ru", "1a", 0, 0, 0], ["As", "2d", "1/3", "2/3", 0.5]], "relaxed_in": "r²SCAN", "starting_structure": "a calculated one from the Open Quantum Materials Database"}, "ground_state": {"method": "r²SCAN", "program": "dft", "energy_above_hull_meV_per_atom": 62, "magnetic_order": "none"}, "notes_on_the_results": {"notes": ["By Löwdin's projections, As's p orbital along the axis of Vzz holds 1.30 electrons, and the two across it 1.29 each on average. These counts move charge from anions to cations, so they compare only between sites with like neighbours, and to about 0.03 electron. In our tests an imbalance of under 0.2 electron followed the gradient poorly.", "At Zr1, Zr2 and Ru, a coarser mesh of k-points may change the gradient by up to a quarter, or by 0.04 × 10²¹ V/m² where it is small.", "Where the asymmetry is near 1, Vzz's sign and axis say little."]}, "run_times": {"this_property": ["r²SCAN single point with electric field gradients (9 atoms, 2,783 k-points): 20 s on 16 vCPUs (AMD EPYC).", "r²SCAN single point with electric field gradients (9 atoms, 1,458 k-points): 33 s on 4 vCPUs (AMD EPYC).", "r²SCAN single point (9 atoms, 686 k-points): 33 s on 4 vCPUs (AMD EPYC).", "Together these used 9.7 vCPU-minutes."]}}